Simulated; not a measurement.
{"formula": "CaAu2Sn", "space_group": "Fm-3m", "property": "relaxed structure and formation energy", "method": {"name": "r²SCAN", "program": "our DFT code", "known_error": "On alloys and other crystals with few anions or none in our tests, it missed measured formation enthalpies by 0.05 eV per atom and volumes by 1.5% on average. Its competing phases and elements may have used any of our builds. Put on one zero, their energies agreed within 0.13 meV per atom in nine of ten, but about one magnetic run in fifty ended in another state."}, "notes": ["A learned potential took the relaxation's first steps, and DFT finished it. No distortion of lower symmetry was looked for, except any that an order of spins or orbitals brings, so the crystal may be unstable against one.", "The values with spin–orbit coupling rest on a further run, with no atom moved. All the others leave it out. In our tests on six compounds, our DFT code and VASP differed by 0.01 eV per atom on average in the coupling's effect on the formation energy.", "The hull is built from a list of measured and predicted phases of these elements, in the same method. Most of those were relaxed by a learned potential and then loosely by DFT, which in a few left the potential's cell as it was.", "In our tests the cohesive energies of 22 transition metals missed by 0.4 eV per atom on average, and a compound carries its elements' errors in proportion.", "The states at the Fermi level are averaged over about 0.1 eV.", "The formation energy is relative to fcc Ca, fcc Au and grey Sn.", "The relaxed crystal is itself among the listed phases, one from the Materials Project.", "r²SCAN puts grey tin, the reference for Sn, about 0.1 eV per atom too far below white tin, the metal (against the real difference in Mehl et al., arXiv:2010.07168). So a metal's formation energy can be about 0.1 eV too high for each Sn atom, as our fit to measured intermetallics also finds, with a wide scatter. That changes its energy above the hull only where elemental Sn is a competing phase."], "structure": {"cell": {"a": 7.016}, "sites": [["Ca", "4a", 0, 0, 0], ["Au", "8c", 0.25, 0.25, 0.25], ["Sn", "4b", 0.5, 0.5, 0.5]], "relaxed_in": "r²SCAN", "before_relaxation": {"source": "a calculated one from the Open Quantum Materials Database", "space_group": "Fm-3m", "cell": {"a": 7.078}, "sites": [["Ca", "4a", 0, 0, 0], ["Au", "8c", 0.25, 0.25, 0.25], ["Sn", "4b", 0.5, 0.5, 0.5]]}}, "values": {"formation_energy_eV_per_atom": -0.586, "energy_above_hull_meV_per_atom": 52, "cohesive_energy_eV_per_atom": 3.63, "band_gap_eV": 0.0, "states_at_fermi_level_per_eV_per_atom": 0.34, "unenhanced_sommerfeld_coefficient_mJ_per_K2_per_mol_of_atoms": 0.8, "density_g_per_cm3": 10.63, "volume_Å3_per_atom": 21.59, "magnetic_order": "none", "formation_energy_with_spin_orbit_eV_per_atom": -0.572, "band_gap_with_spin_orbit_eV": 0.0, "states_at_fermi_level_with_spin_orbit_per_eV_per_atom": 0.36, "dimensions_of_bonding": 3, "is_polar": false, "nearest_neighbours_Å": {"Au–Sn": 3.04, "Ca–Au": 3.04}, "neighbours": {"Ca": "8 Au at 3.04 Å and 6 Sn at 3.51 Å", "Au": "4 Sn at 3.04 Å, 4 Ca at 3.04 Å and 6 Au at 3.51 Å", "Sn": "8 Au at 3.04 Å and 6 Ca at 3.51 Å"}, "lowest_mixture_of_other_formulas": [{"formula": "Ca4Au10Sn3", "space_group": "Cmce", "share_of_atoms": 0.607, "formation_energy_eV_per_atom": -0.61, "structure_is_by_analogy": true}, {"formula": "CaAuSn", "space_group": "Pnma", "share_of_atoms": 0.321, "formation_energy_eV_per_atom": -0.802, "structure_is_from": "the Materials Project"}, {"formula": "AuSn", "space_group": "P6_3/mmc", "share_of_atoms": 0.071, "formation_energy_eV_per_atom": -0.13, "structure_is_from": "the Materials Project"}], "energy_above_that_mixture_meV_per_atom": 52}, "notes_on_the_results": {"notes": ["Another structure of this formula, one from Alexandria in space group P6_3/mmc, lies 32 meV per atom below the crystal. That structure has a formation energy of −0.618 eV per atom and 22.5 Å³ per atom, and is listed with 8 atoms in its primitive cell. On its own mesh of k-points, that structure's gap is zero in r²SCAN.", "No lower state came from starting with parallel spins."]}, "run_times": {"relaxation_and_ground_state": ["The learned potential PET-MAD, first guess at the structure, which DFT may not use (4 atoms): 22 s on 4 vCPUs (AMD EPYC).", "Our DFT code, r²SCAN single point, 4 runs (4 atoms): from 5 s (7×7×7 k-mesh, spin-polarised, light settings) to 8 s (5×5×5 k-mesh, spin-polarised) on 4 vCPUs (AMD EPYC), summing to 26 s.", "Our DFT code, r²SCAN relaxation, 2 runs (4 atoms, 4 steps): 10 s (432 k-points) and 21 s (14×14×14 k-mesh) on 4 vCPUs (AMD EPYC).", "Our DFT code, r²SCAN single point with band energies (4 atoms, 8×8×8 k-mesh, bands at 96 k-points): 9 s on 4 vCPUs (AMD EPYC).", "Our DFT code, r²SCAN single point with density of states (4 atoms, 12×12×12 k-mesh): 10 s on 4 vCPUs (AMD EPYC).", "Our DFT code, r²SCAN+SOC single point with density of states (4 atoms, 12×12×12 k-mesh): 12 s on 16 vCPUs (AMD EPYC).", "Together these used 9.7 vCPU-minutes."]}}